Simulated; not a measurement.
{"film": "amorphous Ga–Zn oxide (Ga:Zn = 1:1)", "defect": "one added H", "method": "Plane-wave PAW DFT in VASP 6.6.1, with the potentials In_d, Ga_d_GW, Zn, O and H, at 450 eV, in a periodic amorphous cell of about 72 metal atoms, made self-consistent at the one k-point (¼, ¼, ¼). Each run begins with a rough one in PBEsol, which in a charged cell gives a BRMIX warning, as it starts from neutral atoms. Every run is a single point at a structure that r²SCAN relaxed in our DFT code, in a cell that a learned potential had quenched. A defect's structure is a minimum from a search about one site. It needn't be the lowest there, nor its charge the stable one. The cell has one defect for about 100 O, and a uniform background cancels any charge. Its O are matched to the perfect film's by the least movement, which also names any vacant site, and a distance from the defect is from the nearest of that site and its H. r²SCAN and LAK are meta-GGAs, and HSE06 is a screened hybrid. A quadrupole coupling, as NMR sees it, is C_Q = eQV_zz/h, where V_zz is the largest principal value in size of the electric field gradient at the nucleus, with the atoms at rest and no spin. η is that tensor's asymmetry, from 0 to 1, and near 1 the sign of C_Q means little. Q is 2.85783 for ²H, −25.58 for ¹⁷O, 772 for ¹¹⁵In, 107 for ⁷¹Ga and 122 for ⁶⁷Zn, in mb (Pyykkö, Mol. Phys. 116, 1328, 2018), the last good to 8%. The cores are frozen, so their polarisation is left out. The atoms described are any H, any hydroxyl's O, the nearest metal to any H on metal and, where electrons are trapped, the nearby metal or pair of metals whose spheres gain most s electrons in r²SCAN. Beside an H, those must also match the metals that hold the electrons in our DFT code. If that leaves no O or no metal, the most changed one is added, which is that within 4 Å whose 1s level the defect moves most, up or down. In, Ga and Zn count as bonded to O within 2.65, 2.35 and 2.5 Å, and to H within 2.45, 2.2 and 2.25, and H to O within 1.3.", "film's_making": "The film is modelled by 8 cubic, periodic and stoichiometric cells of 162 atoms, with no surface and no hydrogen of their own. A learned potential cooled each from a melt, at 10 K/ps from 1,900 to 700 K, at no pressure. r²SCAN relaxed the cells to zero pressure, though a cube keeps a shear stress of about 1 GPa, and aged them: it put a vacancy (neutral, and +2) or a proton at each O, or a hydride beside each metal atom, relaxed, undid that and relaxed again, and kept any form that was over 0.04 eV lower with no O–O or metal–metal bond. A wider search can still find lower ones. A sputtered or ALD film isn't made so, and its structure may differ.", "known_errors": "Against PySCF's r²SCAN with all electrons in 11 small molecules, the gradients at In, Ga and Zn were on average 10 to 12% too small with the usual potentials, and 2 to 4% with semicore ones, which free the next s and p shells. With either they were about 4% too small at O, and 3% too large at H. In four cells of amorphous InGaZnO₄, semicore potentials raised In's by 10%, Ga's by 9% and Zn's by 4%. No value here is corrected for that. In five defects' cells with the usual potentials, a cutoff of 600 eV or four k-points moved an element's in r²SCAN by under 1% on average. No larger cell was tried, and no second code has repeated a film.", "lab_check": "Against seven measured couplings of Zn, Ga and O in crystalline oxides and hydroxides, r²SCAN's median miss was 20%, which misses our bar of 15%, LAK's 20% and HSE06's 18%. r²SCAN's were 20 to 26% too small at three Ga, 43% at the one Zn, and up to 17% too large at three O. With semicore potentials, which we tried afterwards, its median miss was 18%. We found none at In or H, or in a film.", "series": "Quadrupole couplings: added H atoms in amorphous Ga–Zn oxide (Ga:Zn = 1:1)", "cell": {"name": "cell 3, site 128", "atoms_with_no_defect": "Ga36 Zn36 O90", "side_Å": 12.71, "film's_density_g/cm³": 5.17}, "charge": "−1", "hydrogen_is": "a hydroxyl", "atoms_within_4_Å_of_the_defect_or_described_below,_by_their_numbers_in_this_cell,_xyz_in_Å": "H 162: 0.00 0.00 0.00; O 124: 0.70 -0.06 0.69; O 101: -0.86 0.50 -1.42; Zn 66: -1.65 1.43 0.18; Zn 52: 0.82 -2.15 0.36; Ga 33: 0.41 -0.47 -2.36; Ga 4: 1.43 1.80 0.95; Zn 54: -0.35 -0.35 2.52; O 103: -1.99 0.23 1.70; O 112: 1.22 -1.84 -1.54; O 128: -0.25 2.76 0.81; O 118: 0.46 1.39 2.96; O 131: 2.25 2.41 -0.69; Ga 24: -1.46 -3.00 0.52; O 150: 2.97 0.87 1.61; O 80: -2.43 -2.38 -1.07; Zn 55: -2.25 0.39 -2.74; O 153: 1.53 0.66 -3.32; O 94: 3.12 -2.11 0.32; O 84: -0.92 -1.45 -3.41; Ga 26: 2.02 2.24 -2.48; Ga 3: 3.88 -0.38 0.67", "about_this_form": ["Its H is bonded as at charge +1, and metals nearby trap the two further electrons. Except in Ga-rich films with no In, such forms nearly always lie over their site's form at +1 in HSE06, even with the Fermi level at the conduction edge.", "The film doesn't go back once this defect is undone, so its changes include a lasting rearrangement."], "nuclei": [{"nucleus": "²H of atom 162", "is": "a hydroxyl's H", "neighbours_(and_how_many_O_each_metal_has)": "nearest O at 0.983 and 1.73 Å; its O has Ga at 2.02 Å (6 O), Zn at 2.11 Å (3 O), Zn at 2.12 Å (4 O)", "C_Q_MHz": {"r²SCAN": 0.231, "LAK": 0.229, "HSE06": 0.232}, "η": {"r²SCAN": 0.07, "LAK": 0.08, "HSE06": 0.07}}, {"nucleus": "¹⁷O of atom 124", "is": "a hydroxyl's O", "neighbours_(and_how_many_O_each_metal_has)": "Ga at 2.02 Å (6 O), Zn at 2.11 Å (3 O), Zn at 2.12 Å (4 O); H at 0.983 Å", "from_the_defect_Å": 0.98, "in_the_perfect_film": "Ga at 1.84 Å (5 O), Ga at 1.88 Å (4 O), Zn at 1.96 Å (4 O)", "moved_from_there_Å": 1.02, "in_the_perfect_film_in_r²SCAN": {"C_Q_MHz": 4.95, "η": 0.48}, "C_Q_MHz": {"r²SCAN": 5.08, "LAK": 5.12, "HSE06": 5.14}, "η": {"r²SCAN": 0.85, "LAK": 0.97, "HSE06": 0.84}}, {"nucleus": "⁷¹Ga of atom 24", "is": "a metal with a share of the trapped electrons", "neighbours": "O at 1.86, 1.92 and 1.96 Å; nearest metal Zn at 2.44 Å", "from_the_defect_Å": 3.38, "in_the_perfect_film": "O at 1.83, 1.83, 1.86 and 1.88 Å; nearest metal Ga at 3.04 Å", "moved_from_there_Å": 0.34, "s_electrons_gained_in_r²SCAN": 0.11, "in_the_perfect_film_in_r²SCAN": {"C_Q_MHz": 12.2, "η": 0.31}, "C_Q_MHz": {"r²SCAN": -26.6, "LAK": -27.4, "HSE06": -27.8}, "η": {"r²SCAN": 0.21, "LAK": 0.21, "HSE06": 0.2}}, {"nucleus": "⁶⁷Zn of atom 52", "is": "a metal with a share of the trapped electrons", "neighbours": "O at 1.97, 2.11 and 2.30 Å; nearest metal Ga at 2.44 Å", "from_the_defect_Å": 2.33, "in_the_perfect_film": "O at 1.87, 1.96, 2.01 and 2.08 Å; nearest metal Ga at 2.76 Å", "moved_from_there_Å": 0.64, "s_electrons_gained_in_r²SCAN": 0.09, "in_the_perfect_film_in_r²SCAN": {"C_Q_MHz": -22.5, "η": 0.5}, "C_Q_MHz": {"r²SCAN": -28.7, "LAK": -29.2, "HSE06": -30.0}, "η": {"r²SCAN": 0.5, "LAK": 0.49, "HSE06": 0.48}}], "other_atoms_within_4_Å": {"columns": "the atom (and its neighbours), its distance from the defect in Å, C_Q in MHz in the perfect film in r²SCAN, the same here in r²SCAN, LAK and HSE06, and η here in r²SCAN", "rows": ["O 101 (GaZn2) 1.73 4.93 5.70 5.29 5.89 0.65", "Zn 66 (4 O, was 3 O) 2.19 48.8 11.8 11.8 11.9 0.90", "Ga 33 (4 O) 2.44 -20.2 22.1 22.3 23.0 0.67", "Ga 4 (6 O, was 5 O) 2.49 16.6 -17.7 -17.9 -18.3 0.74", "Zn 54 (4 O) 2.56 26.8 20.3 20.9 20.8 0.59", "O 103 (GaZn3, was GaZn2) 2.63 6.11 2.61 2.45 2.69 0.67", "O 112 (Ga2Zn) 2.70 -4.92 -5.17 -4.88 -5.39 0.95", "O 128 (GaZn3) 2.88 2.98 -2.74 -2.60 -2.82 0.84", "O 118 (Ga2Zn2, was GaZn2) 3.30 3.50 -1.86 -1.75 -1.96 0.36", "O 131 (Ga3, was Ga3Zn) 3.37 -3.02 4.67 4.44 4.80 0.50", "O 150 (Ga2Zn) 3.49 -4.50 4.88 4.56 5.05 0.96", "O 80 (Ga2Zn) 3.57 5.78 5.56 5.23 5.72 0.39", "Zn 55 (4 O) 3.57 16.4 40.8 41.6 41.4 0.13", "O 153 (Ga2Zn) 3.71 5.98 6.19 5.80 6.38 0.40", "O 94 (Ga3Zn) 3.78 2.67 -2.68 -2.57 2.81 0.97", "O 84 (Ga3Zn, was Ga2Zn) 3.81 3.64 3.83 3.60 3.99 0.29", "Ga 26 (4 O) 3.90 21.0 17.8 17.8 18.4 0.60", "Ga 3 (4 O) 3.96 -13.8 -13.2 -13.3 -13.8 0.76"]}, "run_times": ["r²SCAN ground state, with core levels and field gradients, in VASP, 2 runs (162 to 163 atoms): 385 to 636 s each on 16 vCPUs (AMD EPYC, Intel Xeon).", "LAK ground state, with core levels and field gradients, in VASP (163 atoms): 570 s on 16 vCPUs (AMD EPYC).", "HSE06 ground state, with core levels and field gradients, in VASP (163 atoms): 2,580 s on 16 vCPUs (Intel Xeon)."]}